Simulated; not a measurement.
{"formula": "Cs2TlCrCl6", "space_group": "Fm-3m", "property": "band gap", "method": {"name": "HSE06, without phonons or spin–orbit coupling, but for the values that name the coupling", "program": "dft", "known_error": "In our tests on 44 magnetic insulators of 3d metals, HSE06 missed the measured gap, mostly an edge of absorption, by 0.7 eV on average, and was usually too wide."}, "notes": ["Whether the gap is direct is judged in the zone of the magnetic cell, which is twice as large as the crystal's primitive cell and folds its bands.", "Excitations within a partly filled d shell can absorb light far below this gap.", "That is with the moments along c, and is only an estimate, since a magnet's band edges may be other states in the two methods.", "The remaining notes are on the crystal's structure and ground state.", "r²SCAN+U+rVV10 can choose the wrong magnetic order, or give one to a crystal that really has none."], "values": {"band_gap_eV": 3.21, "gap_type": "direct", "least_direct_gap_eV": 3.21, "band_gap_with_spin_orbit_eV": 3.11, "sizes_of_the_largest_moments_within_atomic_spheres_μB": {"Cr": 2.79}}, "structure": {"cell": {"a": 10.656}, "sites": [["Cs", "8c", 0.25, 0.25, 0.25], ["Tl", "4a", 0, 0, 0], ["Cr", "4b", 0.5, 0.5, 0.5], ["Cl", "24e", 0.2786, 0, 0]], "relaxed_in": "r²SCAN+U+rVV10 (U = 1 eV on Cr)", "starting_structure": "a calculated one from the Alexandria database"}, "ground_state": {"method": "r²SCAN+U+rVV10", "program": "dft", "energy_above_hull_meV_per_atom": 6, "band_gap_eV": 2.47, "band_gap_with_spin_orbit_eV": 2.38, "magnetic_order": "antiferromagnetic"}, "notes_on_the_results": {"notes": ["The gap with spin–orbit coupling is HSE06's, less the 0.10 eV that the coupling takes from the gap in r²SCAN+U+rVV10 on this structure."]}, "run_times": {"this_property": ["HSE06 single point with band energies (20 atoms, 16 k-points, bands at 2 k-points, spin-polarised): 44 s on 16 vCPUs (AMD EPYC)."]}}